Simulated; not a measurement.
{"formula": "ScZr2Co", "space_group": "Pnma", "property": "relaxed structure and formation energy", "method": {"name": "r²SCAN", "program": "dft", "known_error": "On alloys and other crystals with few anions or none in our tests, it missed measured formation enthalpies by 0.05 eV per atom and volumes by 1.5% on average. Its competing phases and elements may have used any of our builds. Put on one zero, their energies agreed within 0.13 meV per atom in nine of ten, but about one magnetic run in fifty ended in another state."}, "notes": ["A learned potential took the relaxation's first steps, and DFT finished it. No distortion of lower symmetry was looked for, except any that an order of spins or orbitals brings, so the crystal may be unstable against one.", "The hull is built from a list of measured and predicted phases of these elements, in the same method. Most of those were relaxed by a learned potential and then loosely by DFT, which in a few left the potential's cell as it was.", "In our tests the cohesive energies of 22 transition metals missed by 0.4 eV per atom on average, and a compound carries its elements' errors in proportion.", "The states at the Fermi level are averaged over about 0.1 eV.", "The formation energy is relative to hcp Sc (ferromagnetic in r²SCAN, unlike the real metal; the moments lower that metal by about 40 meV per Sc atom), ω-Zr (lower in r²SCAN than its usual form) and ferromagnetic fcc Co (lower in r²SCAN than its usual form).", "Our list of phases has no other structure of this formula, so none was compared.", "r²SCAN puts the magnetic metals Cr, Fe and Co too low in energy beside many of their compounds, so one that has been made can seem unstable, most of all where that element is among its competing phases. In our tests, the formation energies of CoSb, Co₂P, Zr₂Co, HfCo₂, FeGe, FeSi and Cr₃Si lay about 0.1 to 0.2 eV per atom above measured ones, but those of Pt's alloys with Cr or Fe (CrPt₃, FePt, FePt₃ and Fe₃Pt) lay about as far below."], "values": {"formation_energy_eV_per_atom": -0.116, "energy_above_hull_meV_per_atom": 64, "cohesive_energy_eV_per_atom": 5.15, "band_gap_eV": 0.0, "states_at_fermi_level_per_eV_per_atom": 0.88, "unenhanced_sommerfeld_coefficient_mJ_per_K2_per_mol_of_atoms": 2.08, "density_g_per_cm3": 5.88, "volume_Å3_per_atom": 20.2, "magnetic_order": "none", "dimensions_of_bonding": 3, "is_polar": false, "nearest_neighbours_Å": {"Zr–Co": 2.51, "Sc–Co": 2.56}, "neighbours": {"Sc": "2 Co at 2.56 and 2.65 Å (140° apart), 10 Zr at 3.27 to 3.61 Å and 2 Sc at 3.32 Å [1 more Co at 3.36 Å]", "Zr": "3 Co (1 at 2.51, 1 at 2.56 and 1 at 3.24 Å, the nearest two 93° apart), 6 Zr at 3.18 to 3.38 Å and 5 Sc at 3.27 to 3.61 Å", "Co": "6 Zr (2 at 2.51, 2 at 2.56 and 2 at 3.24 Å) and 2 Sc at 2.56 and 2.65 Å"}, "shortest_distances_of_other_pairs_Å": {"Co–Co": 3.66}, "lowest_mixture_of_other_formulas": [{"formula": "ScZrCo2", "space_group": "Fm-3m", "share_of_atoms": 0.5, "formation_energy_eV_per_atom": -0.344, "structure_is_from": "the Materials Project"}, {"formula": "ScZr8", "space_group": "P6/mmm", "share_of_atoms": 0.422, "formation_energy_eV_per_atom": -0.02, "structure_is_by_analogy": true}, {"formula": "Sc", "share_of_atoms": 0.078}], "energy_above_that_mixture_meV_per_atom": 64}, "structure": {"cell": {"a": 6.201, "b": 9.084, "c": 5.738}, "sites": [["Sc", "4c", 0.0322, 0.25, 0.146], ["Zr", "8d", 0.1711, 0.0638, 0.6806], ["Co", "4c", 0.3872, 0.25, 0.9191]], "relaxed_in": "r²SCAN", "before_relaxation": {"source": "a calculated one from the Alexandria database", "space_group": "Pnma", "cell": {"a": 6.237, "b": 9.054, "c": 5.743}, "sites": [["Sc", "4c", 0.032, 0.25, 0.1445], ["Zr", "8d", 0.1765, 0.0617, 0.676], ["Co", "4c", 0.3885, 0.25, 0.9214]]}}, "notes_on_the_results": {"notes": ["The relaxed crystal is itself among the listed phases, one from Alexandria.", "No lower state came from starting with parallel or opposed spins."]}, "run_times": {"relaxation_and_ground_state": ["The learned potential PET-OMat, first guess at the structure, which DFT may not use (16 atoms): 20 s on 4 vCPUs (AMD EPYC).", "r²SCAN single point, 5 runs (16 atoms): from 20 s (150 k-points, light settings) to 71 s (294 k-points) on 4 vCPUs, summing to 2.9 min.", "r²SCAN single point, 8 runs (spin-polarised, light settings): from 12 s (16 atoms, 150 k-points) to 2.5 min (32 atoms, 90 k-points) on 16 vCPUs, summing to 5.7 min.", "r²SCAN relaxation (16 atoms, 120 k-points, 6 steps): 77 s on 4 vCPUs (Intel Xeon 6975P-C).", "r²SCAN single point with band energies (16 atoms, 150 k-points, bands at 143 k-points): 73 s on 4 vCPUs (Intel Xeon 6975P-C).", "Together these used 1.9 vCPU-hours."]}}